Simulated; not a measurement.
{"formula": "Sn4Sb2P", "space_group": "R-3m", "property": "electric field gradients and quadrupole couplings", "method": {"name": "r²SCAN+rVV10", "program": "dft", "known_error": "In our tests on 74 crystals, 83 quadrupole couplings of various elements lay typically 10% from the measured ones, and within 25% four times in five, though small ones can be far off."}, "notes": ["The gradients are for atoms at rest. Vzz is the tensor's principal value of largest size. A coupling is the size of eQVzz/h, for the isotope's tabulated quadrupole moment Q (Stone, IAEA, INDC(NDS)-0833, 2021). A site's number counts its element's sites in the structure's order.", "Spin–orbit coupling is left out, which can move the gradients at and beside Sn and Sb. In our tests it moved some heavy elements' by next to nothing, and Bi's in Bi₂Se₃ by over half."], "caution": "Some of these results are doubtful; see the notes after them.", "structure": {"cell": {"a": 4.212, "c": 36.912}, "sites": [["Sn", "6c", 0, 0, 0.1377], ["Sn", "6c", 0, 0, 0.2941], ["Sb", "6c", 0, 0, 0.4277], ["P", "3a", 0, 0, 0]], "relaxed_in": "r²SCAN+rVV10", "starting_structure": "a calculated one, made by putting other elements into a structure from the Materials Project or the Crystallography Open Database and relaxing it with the learned potential PET-OMat"}, "values": {"sites": {"Sn1": {"Vzz_1e21_V_per_m2": -2.82, "asymmetry": 0.0}, "Sn2": {"Vzz_1e21_V_per_m2": null}, "Sb": {"Vzz_1e21_V_per_m2": 2.84, "asymmetry": 0.0, "Vzz_axis": "along c", "isotope": "121Sb", "quadrupole_coupling_size_MHz": 37.3, "highest_NQR_line_MHz": 11.2}, "P": {"Vzz_1e21_V_per_m2": -2.21, "asymmetry": 0.0}}}, "ground_state": {"method": "r²SCAN+rVV10", "program": "dft", "energy_above_hull_meV_per_atom": 24, "magnetic_order": "none"}, "notes_on_the_results": {"notes": ["In 10²¹ V/m², Vzz comes out as −0.18 (asymmetry 0.00) at Sn2. That isn't given as a value, since it changes much with the k-points.", "At Sb, a coarser mesh of k-points changes the gradient by 5%.", "By Löwdin's projections, Sb's p orbital along the axis of Vzz holds 1.13 electrons, and the two across it 1.14 each on average. These counts move charge from anions to cations, so they compare only between sites with like neighbours, and to about 0.03 electron. In our tests an imbalance of under 0.2 electron followed the gradient poorly.", "At Sn1 and P, a coarser mesh of k-points may change the gradient by up to a quarter, or by 0.04 × 10²¹ V/m² where it is small."]}, "run_times": {"this_property": ["r²SCAN+rVV10 single point with electric field gradients, 2 runs (7 atoms): 8 s (1,024 k-points) and 16 s (2,700 k-points) on 16 vCPUs (AMD EPYC).", "r²SCAN+rVV10 single point (7 atoms, 578 k-points): 24 s on 4 vCPUs (AMD EPYC).", "Together these used 8.0 vCPU-minutes."]}}